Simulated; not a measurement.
{"formula": "BaFe2AsN2", "space_group": "P2_1/m", "property": "Bader charges", "method": {"name": "r²SCAN, with Bader's analysis of the density", "program": "our DFT code", "known_error": "In our tests on over 100 crystals, our DFT code's and VASP's mean charges of an element differed by 0.01 e in the median, and by about 0.3 e at most, in perchlorates, where our DFT code's match a calculation with all the electrons."}, "notes": ["A Bader charge is not an oxidation state: in a salt it's usually smaller, and in an alloy it also counts how the atoms share the space.", "Our own script averages the atoms' charges, and gives any maximum of the density on a bond between two like atoms of a non-metal or metalloid to those atoms.", "Electrons between the atoms, as in an electride, count as an atom's unless the density has a maximum there.", "The remaining notes are on the crystal's structure and ground state.", "r²SCAN can give a metal moments that are too large, or that the real one lacks, and can choose the wrong order."], "caution": "The crystal's structure or ground state is in some doubt; see the notes after the results.", "values": {"mean_charges_e": {"Ba": 1.52, "Fe": 0.82, "As": -0.72, "N": -1.21}, "mean_basin_volumes_Å3": {"Ba": 26.3, "Fe": 10.7, "As": 28.1, "N": 16.5}}, "structure": {"cell": {"a": 6.422, "b": 4.931, "c": 7.344, "beta": 110.5}, "sites": [["Ba", "2e", 0.1797, 0.25, 0.3493], ["Fe", "4f", 0.3608, 0.5001, 0.8096], ["As", "2e", 0.7016, 0.25, 0.9332], ["N", "2e", 0.1565, 0.25, 0.722], ["N", "2e", 0.6182, 0.25, 0.3533]], "relaxed_in": "r²SCAN", "starting_structure": "a calculated one from the Alexandria database"}, "ground_state": {"method": "r²SCAN", "program": "our DFT code", "energy_above_hull_meV_per_atom": 72, "magnetic_order": "antiferromagnetic"}, "notes_on_the_results": {"notes": ["The remaining notes are on the crystal's structure and ground state.", "Without a U, r²SCAN may turn an insulating nitride with moments into a metal: in our tests HSE06 opened a gap of over 0.3 eV in 12 of 40 such metals."]}, "run_times": {"this_property": ["Our DFT code, r²SCAN single point with Bader charges (24 atoms, 240 k-points, spin-polarised): 2.0 min on 16 vCPUs (AMD EPYC)."]}}